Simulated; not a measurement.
{"formula": "Fe2(SO4)3", "space_group": "R-3", "property": "dielectric response", "method": {"name": "r²SCAN+U (U = 2.5 eV on Fe) finite displacements for the vibrations and the Born charges, by forces and Berry phases, and HSE06 perturbation theory for the electronic permittivity, at 0 K, in its magnetic order", "program": "dft", "known_error": "In our tests of this method on magnetic insulators in which HSE06 gave a value, most of them with a U, the electronic permittivity was typically 5% from the measured one (12 crystals, whose mean errors reached 10%), and the static one typically 7% (15, many measured at room temperature, whose mean errors reached 21%)."}, "notes": ["Perturbation theory here doesn't take r²SCAN with spin, so the electronic permittivity is HSE06's, on the same structure.", "The indices and the reflectance, at normal incidence, hold well below the gap and above the vibrations, and the polarisability is by Clausius and Mossotti's relation. A single permittivity is a mean over directions, and the single index and the reflectance follow from the mean electronic permittivity. The principal indices are listed lowest first, and the birefringence is their spread.", "Tensors have x along a and y in the plane of a and b, and a Born tensor is that of the atom at its site's listed position, with a row for each direction of the field. An element's sites are numbered in the structure's order.", "The listed frequencies are harmonic, at Γ and transverse, with each degenerate set given once. Stability away from Γ wasn't calculated.", "The remaining notes are on the crystal's structure and ground state.", "In our tests on oxides, the gap in r²SCAN with a U missed measured ones by 0.5 eV on average, and was about as often too wide as too narrow.", "r²SCAN+U can choose the wrong magnetic order, or give one to a crystal that really has none."], "structure": {"cell": {"a": 8.248, "c": 22.404}, "sites": [["Fe", "6c", 0, 0, 0.1443], ["Fe", "6c", 0, 0, 0.3498], ["S", "18f", 0.0027, 0.2904, 0.7493], ["O", "18f", 0.0113, 0.8051, 0.1939], ["O", "18f", 0.0335, 0.2069, 0.0899], ["O", "18f", 0.083, 0.2258, 0.7023], ["O", "18f", 0.0829, 0.2294, 0.3995]], "relaxed_in": "r²SCAN+U (U = 2.5 eV on Fe)", "starting_structure": "a measured one from the Crystallography Open Database"}, "values": {"static_permittivity": 9.2, "electronic_permittivity": 3.07, "ionic_permittivity": 6.12, "refractive_index": 1.75, "principal_refractive_indices": [1.751, 1.755, 1.755], "birefringence": 0.004, "reflectance_below_the_gap": 0.075, "electronic_polarisability_Å3_per_formula_unit": 21.5, "static_permittivity_tensor": [[9.11, 0, 0], [0, 9.11, 0], [0, 0, 9.37]], "electronic_permittivity_tensor": [[3.08, 0, 0], [0, 3.08, 0], [0, 0, 3.07]], "born_charges_e": [{"site": "Fe1", "mean": 4.39, "tensor": [[4.33, -0.41, 0], [0.41, 4.33, 0], [0, 0, 4.51]]}, {"site": "Fe2", "mean": 4.28, "tensor": [[4.28, -0.63, 0], [0.63, 4.28, 0], [0, 0, 4.28]]}, {"site": "S", "mean": 4.58, "tensor": [[4.51, 0.52, 0.59], [-1.07, 4.73, -0.11], [0.57, 1.1, 4.5]]}, {"site": "O1", "mean": -1.85, "tensor": [[-1.21, 0.44, -0.69], [0.6, -1.91, 1.24], [-0.61, 0.88, -2.43]]}, {"site": "O2", "mean": -1.91, "tensor": [[-2.1, 1.09, -0.47], [1.2, -2.2, 0.68], [-0.78, 1.01, -1.42]]}, {"site": "O3", "mean": -1.79, "tensor": [[-1.5, 0.43, 0.6], [0.7, -1.73, -0.96], [0.71, -0.94, -2.13]]}, {"site": "O4", "mean": -1.93, "tensor": [[-1.46, 0.69, 0.4], [1.06, -2.86, -0.96], [0.73, -1.08, -1.45]]}], "infrared_active_frequencies_cm-1": [96, 113, 143, 150, 178, 194, 199, 212, 232, 255, 273, 293, 293, 312, 424, 443, 451, 464, 581, 595, 607, 610, 642, 652, 1047, 1053, 1072, 1090, 1092, 1109, 1224, 1252], "permittivity_that_each_adds": [0.04, 0.01, 0.16, 0.15, 0.62, 0.07, 0.42, 0.6, 0.14, 0.22, 0.25, 1.7, 0.42, 0.23, 0.03, 0.01, 0.0, 0.02, 0.03, 0.01, 0.04, 0.0, 0.03, 0.01, 0.0, 0.03, 0.1, 0.44, 0.26, 0.07, 0.0, 0.0], "other_optical_frequencies_cm-1": [76, 114, 116, 139, 145, 155, 160, 175, 186, 206, 228, 234, 286, 296, 308, 309, 437, 451, 459, 459, 585, 598, 611, 614, 640, 659, 1051, 1066, 1070, 1089, 1091, 1115, 1118, 1254], "highest_polar_longitudinal_frequency_cm-1": 1276}, "measured": ["Measured: refractive index 1.775 (powder, at 589 nm)."], "ground_state": {"method": "r²SCAN+U", "program": "dft", "energy_above_hull_meV_per_atom": 0, "magnetic_order": "ferrimagnetic"}, "notes_on_the_results": {"notes": ["Of the 6.12 that the ions add to the mean permittivity, 1.70 comes from the vibration at 293 cm⁻¹ (kinetic energy 54% O and 39% Fe), 0.62 from that at 178 cm⁻¹ (79% O and 15% Fe) and 0.60 from that at 212 cm⁻¹ (74% O and 25% Fe). The lowest vibration that adds 0.1 or more is at 143 cm⁻¹ (65% O and 26% S), and adds 0.16. The polar vibrations' mean frequency, weighted by what each adds and taken over inverse squares, is 250 cm⁻¹. That leaves out those under 143 cm⁻¹, which together add only 0.05.", "The lowest optical vibration's kinetic energy is 88% O, and the highest one's 60% O and 40% S.", "The structure's symmetry forbids piezoelectricity.", "For comparison, the crystal was relaxed again and calculated wholly in PBEsol, with a U of 3.5 eV on Fe. Its volume there is 0.9% larger. That gives a mean electronic permittivity of 3.90 and a static one of 11.3, with the lowest vibration at 70 cm⁻¹. That relaxation, and any run in PBEsol with phonons or Berry phases, count in this record's times, but not in its values.", "The remaining notes are on the crystal's structure and ground state.", "Its opposed Fe moments are equal, as in an antiferromagnet, and it counts as ferrimagnetic only because no symmetry relates their sites."]}, "run_times": {"this_property": ["r²SCAN+U finite-difference Γ-point phonons with their ground state (34 atoms, 50 k-points, spin-polarised): 26 min on 16 vCPUs (AMD EPYC).", "r²SCAN+U single point with Berry-phase polarisation, 35 runs (34 atoms, 4×4×4 k-mesh, spin-polarised): 84 s to 5.5 min each on 16 vCPUs (AMD EPYC), summing to 1.9 h.", "HSE06 single point (34 atoms, 16 k-points, spin-polarised): 56 s on 16 vCPUs (AMD EPYC).", "HSE06 DFPT permittivity and Born charges with their ground state (34 atoms, 16 k-points, spin-polarised): 18 min on 32 vCPUs (AMD EPYC).", "PBEsol+U single point, 2 runs (34 atoms, spin-polarised): 13 s (25 k-points) and 38 s (98 k-points) on 4 vCPUs.", "PBEsol+U relaxation (34 atoms, 25 k-points, spin-polarised, 6 steps): 19 s on 4 vCPUs (Intel Xeon 6975P-C).", "PBEsol+U single point with band energies, 2 runs (34 atoms, 98 k-points, spin-polarised): 95 s (bands at 47 k-points) and 3.3 min (bands at 15 k-points) on 4 vCPUs.", "PBEsol+U single point with band energies (34 atoms, 98 k-points, bands at 48 k-points, spin-polarised): 25 s on 16 vCPUs (AMD EPYC).", "PBEsol+U DFPT Γ-point phonons, permittivity and Born charges with their ground state (34 atoms, 50 k-points, 72-point k-mesh for the field's response in a reduced basis, spin-polarised): 47 min on 16 vCPUs (AMD EPYC).", "Together these used 61 vCPU-hours."]}}